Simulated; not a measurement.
{"formula": "K3IO5", "space_group": "P4/nmm", "property": "relaxed structure and formation energy", "method": {"name": "r²SCAN", "program": "dft", "known_error": "On oxides and halides in our tests, it missed measured formation enthalpies by 0.07 eV per atom and volumes by 1% on average. Its competing phases and elements may have used any of our builds. Put on one zero, their energies agreed within 0.13 meV per atom in nine of ten, but about one magnetic run in fifty ended in another state."}, "notes": ["The values with spin–orbit coupling rest on a further run, with no atom moved. All the others leave it out.", "The hull is built from a list of measured and predicted phases of these elements, in the same method. Most of those were relaxed by a learned potential and then loosely by DFT, which in a few left the potential's cell as it was.", "A label such as K1 counts that element's sites, in the structure's order.", "The formation energy is relative to bcc K, solid I₂ and O₂ molecules.", "The relaxed crystal is itself among the listed phases, one from the Materials Project.", "The gap in r²SCAN is typically 20 to 30% too narrow, by our tests."], "values": {"formation_energy_eV_per_atom": -1.237, "energy_above_hull_meV_per_atom": 18, "cohesive_energy_eV_per_atom": 3.24, "band_gap_eV": 2.03, "gap_is_direct": true, "least_direct_gap_eV": 2.03, "density_g_per_cm3": 3.41, "volume_Å3_per_atom": 17.52, "magnetic_order": "none", "formation_energy_with_spin_orbit_eV_per_atom": -1.228, "band_gap_with_spin_orbit_eV": 2.04, "least_direct_gap_with_spin_orbit_eV": 2.04, "dimensions_of_bonding": 3, "is_polar": false, "nearest_neighbours_Å": {"I–O": 1.8, "K–O": 2.51}, "neighbours": {"K1": "8 O at 2.83 Å [distorted KO₈ cube]", "K2": "12 O (4 at 3.12 and 8 at 3.23 Å) [distorted KO₁₂ cuboctahedron]", "K3": "5 O (1 at 2.51 and 4 at 2.59 Å) [KO₅ square pyramid]", "I": "5 O (1 at 1.80 and 4 at 1.85 Å) [IO₅ square pyramid]", "O1": "1 I at 1.80 Å and 5 K (1 at 2.51 and 4 at 3.12 Å)", "O2": "1 I at 1.85 Å and 5 K (1 at 2.59, 2 at 2.83 and 2 at 3.23 Å)"}, "shortest_distances_of_other_pairs_Å": {"K–K": 3.55}, "lowest_mixture_of_other_formulas": [{"formula": "K4I2O9", "space_group": "P6_3/mmc", "share_of_atoms": 0.556, "formation_energy_eV_per_atom": -1.098, "structure_is_from": "the Materials Project"}, {"formula": "K5IO6", "space_group": "C2/m", "share_of_atoms": 0.444, "formation_energy_eV_per_atom": -1.368, "structure_is_by_analogy": true}], "energy_above_that_mixture_meV_per_atom": -19}, "measured": ["Measured on K3IO5 (P4/ncc): volume 17.67 Å³/atom (diffraction)."], "structure": {"origin_choice": 2, "cell": {"a": 6.233, "c": 8.121}, "sites": [["K", "2a", 0.75, 0.25, 0], ["K", "2b", 0.75, 0.25, 0.5], ["K", "2c", 0.25, 0.25, 0.2101], ["I", "2c", 0.25, 0.25, 0.7413], ["O", "2c", 0.25, 0.25, 0.5196], ["O", "8j", 0.0444, 0.0444, 0.7874]], "relaxed_in": "r²SCAN", "before_relaxation": {"source": "a calculated one from the Materials Project", "space_group": "P4/ncc", "origin_choice": 2, "cell": {"a": 6.318, "c": 16.864}, "sites": [["K", "4a", 0.75, 0.25, 0.25], ["K", "4b", 0.75, 0.25, 0], ["K", "4c", 0.25, 0.25, 0.1119], ["I", "4c", 0.25, 0.25, 0.3715], ["O", "4c", 0.25, 0.25, 0.2631], ["O", "16g", 0.0334, 0.0561, 0.3939]]}}, "notes_on_the_results": {"notes": ["DFT reaches this structure both by itself and after a learned potential has taken the relaxation's first steps. No distortion of lower symmetry was looked for, except any that an order of spins or orbitals brings, so the crystal may be unstable against one.", "The crystal's relaxation began in space group P4/ncc with 36 atoms in the primitive cell, and ended within 0.03 Å of the higher symmetry of space group P4/nmm.", "The crystal lies 18 meV per atom above another structure of this formula, one built by analogy in space group P3_121. That structure has a formation energy of −1.256 eV per atom and 17.7 Å³ per atom, and is listed with 27 atoms in its primitive cell. On its own mesh of k-points, that structure's gap is 2.8 eV in r²SCAN.", "No moments survive from a start with parallel spins.", "The band gap is direct, at Γ."]}, "run_times": {"relaxation_and_ground_state": ["The learned potential PET-MAD, first guess at the structure, which DFT may not use (36 atoms): 25 s on 4 vCPUs (AMD EPYC).", "r²SCAN single point, 5 runs: from 9 s (18 atoms, 36 k-points) to 34 s (36 atoms, 16 k-points, spin-polarised) on 4 vCPUs (AMD EPYC), summing to 1.8 min.", "r²SCAN relaxation, 3 runs (36 atoms): from 15 s (16 k-points, 8 steps) to 16 s (72 k-points, 2 steps) on 16 vCPUs (AMD EPYC), summing to 47 s.", "r²SCAN relaxation (18 atoms, 36 k-points, 2 steps): 12 s on 4 vCPUs (AMD EPYC).", "r²SCAN single point with band energies (18 atoms, 36 k-points, bands at 64 k-points): 10 s on 16 vCPUs (AMD EPYC).", "r²SCAN single point with band energies (18 atoms, 36 k-points, bands at 5 k-points): 10 s on 4 vCPUs (AMD EPYC).", "r²SCAN+SOC single point with band energies (18 atoms, 36 k-points, bands at 10 k-points): 14 s on 16 vCPUs (AMD EPYC).", "Together these used 29 vCPU-minutes."]}}